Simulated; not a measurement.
{"formula": "Ca8CuAu2", "space_group": "Cm", "property": "Mössbauer parameters", "of": {"nucleus": "197Au"}, "method": {"name": "r²SCAN", "program": "dft", "known_error": "Those of linear gold(I) were 11 to 38% too small, and those of square-planar gold(III) up to 1.9 mm/s off, most of all where the measured one is near zero."}, "notes": ["Spin–orbit coupling is left out, which can move the gradients at and beside Au. In our tests it moved some heavy elements' by next to nothing, and Bi's in Bi₂Se₃ by over half.", "The line was fitted to shifts from −1.47 to +2.45 mm/s, so one outside that range may be further off."], "values": {"sites": {"Au": {"isomer_shift_mm_per_s": null, "quadrupole_splitting_mm_per_s": -1.6, "Vzz_1e21_V_per_m2": -14.8, "asymmetry": 0.32, "Vzz_axis": "at 79° to its shortest bond (to Ca)"}}}, "structure": {"cell": {"a": 9.034, "b": 13.147, "c": 6.294, "beta": 107.42}, "sites": [["Ca", "2a", 0, 0, 0], ["Ca", "2a", 0.2778, 0, 0.6196], ["Ca", "4b", 0.1347, 0.2834, 0.8021], ["Ca", "4b", 0.3415, 0.369, 0.396], ["Ca", "4b", 0.4334, 0.1324, 0.1962], ["Cu", "2a", 0.6402, 0, 0.9998], ["Au", "4b", 0.142, 0.1854, 0.3159]], "relaxed_in": "r²SCAN", "starting_structure": "a calculated one from the Alexandria database"}, "ground_state": {"method": "r²SCAN", "program": "dft", "energy_above_hull_meV_per_atom": 89, "magnetic_order": "none"}, "notes_on_the_results": {"notes": ["The parameters are for atoms at rest. Velocities are for the γ ray of 77.3 keV. The splitting has the sign of eQVzz, for the ground level's tabulated quadrupole moment Q of +547 mb (Stone, IAEA, INDC(NDS)-0833, 2021).", "At Au the isomer shift comes out as +7.07 mm/s.", "By Löwdin's projections in the DFT code, Au's d orbitals hold 9.67 electrons, and dxy + dx²−y² − (dxz + dyz)/2 − dz² is −0.02, with z along the axis of Vzz. These counts move charge from anions to cations, so they compare only between sites with like neighbours, and to about 0.03 electron. A positive imbalance makes Vzz more positive, but uneven p orbitals, which aren't counted, often outweigh it.", "The isomer shift is against a source in Pt, from the density at the nucleus by a straight line that is fitted to the measured shifts of 12 sites. It misses those by nearly a fifth of their range, so the shift isn't given as a value."]}, "run_times": {"this_property": ["r²SCAN single point with electric field gradients (11 atoms, 576 k-points): 6.3 min on 4 vCPUs (Intel Xeon).", "r²SCAN single point with electric field gradients on a coarser k-mesh as a check (11 atoms, 270 k-points): 4.4 min on 4 vCPUs (Intel Xeon).", "r²SCAN single point (11 atoms, 270 k-points): 27 s on 16 vCPUs (AMD EPYC).", "Together these used 50 vCPU-minutes."]}}